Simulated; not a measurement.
{"formula": "MgRh2PtB", "space_group": "P4/mmm", "property": "relaxed structure and formation energy", "method": {"name": "r²SCAN", "program": "our DFT code", "known_error": "On alloys and other crystals with few anions or none in our tests, it missed measured formation enthalpies by 0.05 eV per atom and volumes by 1.5% on average. Its competing phases and elements may have used any of our builds. Put on one zero, their energies agreed within 0.13 meV per atom in nine of ten, but about one magnetic run in fifty ended in another state."}, "notes": ["A learned potential took the relaxation's first steps, and DFT finished it. No distortion of lower symmetry was looked for, except any that an order of spins or orbitals brings, so the crystal may be unstable against one.", "The values with spin–orbit coupling rest on a further run, with no atom moved and the spins started along c. All the others leave it out. In our tests on six compounds, our DFT code and VASP differed by 0.01 eV per atom on average in the coupling's effect on the formation energy.", "The hull is built from a list of measured and predicted phases of these elements, in the same method. Most of those were relaxed by a learned potential and then loosely by DFT, which in a few left the potential's cell as it was.", "In our tests the cohesive energies of 22 transition metals missed by 0.4 eV per atom on average, and a compound carries its elements' errors in proportion.", "The states at the Fermi level are averaged over about 0.1 eV.", "The formation energy is relative to hcp Mg, fcc Rh, fcc Pt and α-rhombohedral B.", "Our list of phases has no other structure of this formula, so none was compared."], "caution": "Some of these results are doubtful; see the notes after them.", "structure": {"cell": {"a": 4.094, "c": 4.108}, "sites": [["Mg", "1a", 0, 0, 0], ["Rh", "2e", 0, 0.5, 0.5], ["Pt", "1c", 0.5, 0.5, 0], ["B", "1d", 0.5, 0.5, 0.5]], "relaxed_in": "r²SCAN", "before_relaxation": {"source": "a calculated one from the Alexandria database", "space_group": "P4/mmm", "cell": {"a": 4.13, "c": 4.146}, "sites": [["Mg", "1a", 0, 0, 0], ["Rh", "2e", 0, 0.5, 0.5], ["Pt", "1c", 0.5, 0.5, 0], ["B", "1d", 0.5, 0.5, 0.5]]}}, "values": {"formation_energy_eV_per_atom": -0.5, "energy_above_hull_meV_per_atom": 55, "cohesive_energy_eV_per_atom": 5.39, "band_gap_eV": 0.0, "states_at_fermi_level_per_eV_per_atom": 0.69, "unenhanced_sommerfeld_coefficient_mJ_per_K2_per_mol_of_atoms": 1.62, "density_g_per_cm3": 10.52, "volume_Å3_per_atom": 13.77, "magnetic_order": "ferromagnetic", "kind_of_order_is_decided_in_this_method": false, "net_moment_μB_per_formula_unit": 0.4, "formation_energy_with_spin_orbit_eV_per_atom": -0.488, "band_gap_with_spin_orbit_eV": 0.0, "states_at_fermi_level_with_spin_orbit_per_eV_per_atom": 0.71, "dimensions_of_bonding": 3, "is_polar": false, "nearest_neighbours_Å": {"Pt–B": 2.05, "Rh–B": 2.05, "Mg–Pt": 2.89}, "neighbours": {"Mg": "4 Pt at 2.89 Å and 8 Rh at 2.90 Å [cuboctahedron]", "Rh": "2 B at 2.05 Å (180° apart), 4 Rh at 2.89 Å, 4 Mg at 2.90 Å and 4 Pt at 2.90 Å", "Pt": "2 B at 2.05 Å (180° apart), 4 Mg at 2.89 Å and 8 Rh at 2.90 Å", "B": "4 Rh at 2.05 Å and 2 Pt at 2.05 Å [BRh₄Pt₂ octahedron]"}, "lowest_mixture_of_other_formulas": [{"formula": "Rh2B", "space_group": "P2_1/m", "share_of_atoms": 0.6, "formation_energy_eV_per_atom": -0.316, "structure_is_from": "our own calculations"}, {"formula": "MgPt", "space_group": "P4/mmm", "share_of_atoms": 0.4, "formation_energy_eV_per_atom": -0.912, "structure_is_by_analogy": true}], "energy_above_that_mixture_meV_per_atom": 55}, "notes_on_the_results": {"notes": ["The magnetic order is undecided, since the lowest states are too close to rank with confidence. DFT often gives a metal weak moments that the real one lacks, so this one's may not be real."]}, "run_times": {"relaxation_and_ground_state": ["The learned potential PET-MAD, first guess at the structure, which DFT may not use (5 atoms): 11 s on 4 vCPUs (AMD EPYC).", "Our DFT code, r²SCAN single point, 12 runs: from 6 s (5 atoms, 432 k-points, light settings) to 52 s (10 atoms, 216 k-points, spin-polarised, light settings) on 4 vCPUs (AMD EPYC), summing to 3.8 min.", "Our DFT code, r²SCAN relaxation (5 atoms, 588 k-points, 5 steps): 11 s on 4 vCPUs (AMD EPYC).", "Our DFT code, r²SCAN single point with band energies (5 atoms, 1,296 k-points, bands at 283 k-points, spin-polarised): 7 s on 16 vCPUs (AMD EPYC).", "Our DFT code, r²SCAN single point with density of states (5 atoms, 250 k-points, 2,000-point k-mesh for the density of states, spin-polarised): 15 s on 4 vCPUs (AMD EPYC).", "Our DFT code, r²SCAN+SOC single point with density of states (5 atoms, 250 k-points, 2,000-point k-mesh for the density of states): 13 s on 16 vCPUs (AMD EPYC).", "Together these used 23 vCPU-minutes."]}}